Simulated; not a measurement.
{"formula": "HfTi", "space_group": "Cmcm", "property": "relaxed structure and formation energy", "method": {"name": "r²SCAN", "program": "dft", "known_error": "On alloys and other crystals with few anions or none in our tests, it missed measured formation enthalpies by 0.05 eV per atom and volumes by 1.5% on average. Its competing phases and elements may have used any of our builds. Put on one zero, their energies agreed within 0.13 meV per atom in nine of ten, but about one magnetic run in fifty ended in another state."}, "notes": ["A learned potential took the relaxation's first steps, and DFT finished it. No distortion of lower symmetry was looked for, except any that an order of spins or orbitals brings, so the crystal may be unstable against one.", "The values with spin–orbit coupling rest on a further run, with no atom moved and the spins started along c. All the others leave it out.", "The hull is built from a list of measured and predicted phases of these elements, in the same method. Most of those were relaxed by a learned potential and then loosely by DFT, which in a few left the potential's cell as it was.", "In our tests the cohesive energies of 22 transition metals missed by 0.4 eV per atom on average, and a compound carries its elements' errors in proportion.", "The states at the Fermi level are averaged over about 0.1 eV.", "The formation energy is relative to hcp Hf and ω-Ti (lower in r²SCAN than its usual form)."], "caution": "Some of these results are doubtful; see the notes after them.", "structure": {"cell": {"a": 3.024, "b": 11.157, "c": 4.709}, "sites": [["Hf", "4c", 0, 0.1749, 0.25], ["Ti", "4c", 0, 0.4379, 0.25]], "relaxed_in": "r²SCAN", "before_relaxation": {"source": "a calculated one from the Alexandria database", "space_group": "Cmcm", "cell": {"a": 3.034, "b": 11.173, "c": 4.685}, "sites": [["Hf", "4c", 0, 0.1756, 0.25], ["Ti", "4c", 0, 0.4376, 0.25]]}}, "values": {"formation_energy_eV_per_atom": 0.02, "energy_above_hull_meV_per_atom": 33, "cohesive_energy_eV_per_atom": 5.5, "band_gap_eV": 0.0, "states_at_fermi_level_per_eV_per_atom": 0.87, "unenhanced_sommerfeld_coefficient_mJ_per_K2_per_mol_of_atoms": 2.06, "density_g_per_cm3": 9.47, "volume_Å3_per_atom": 19.86, "magnetic_order": "ferromagnetic", "kind_of_order_is_decided_in_this_method": false, "net_moment_μB_per_formula_unit": 0.17, "formation_energy_with_spin_orbit_eV_per_atom": 0.014, "band_gap_with_spin_orbit_eV": 0.0, "states_at_fermi_level_with_spin_orbit_per_eV_per_atom": 0.89, "dimensions_of_bonding": 3, "is_polar": false, "nearest_neighbours_Å": {"Ti–Ti": 2.73, "Hf–Ti": 2.93}, "neighbours": {"Hf": "7 Ti (1 at 2.93, 2 at 3.05 and 4 at 3.07 Å) and 6 Hf (2 at 3.02 and 4 at 3.26 Å)", "Ti": "4 Ti (2 at 2.73 and 2 at 3.02 Å) and 7 Hf (1 at 2.93, 2 at 3.05 and 4 at 3.07 Å)"}, "lowest_mixture_of_other_formulas": [{"formula": "HfTi2", "space_group": "P6/mmm", "share_of_atoms": 0.75, "formation_energy_eV_per_atom": -0.017, "structure_is_from": "OQMD"}, {"formula": "Hf", "share_of_atoms": 0.25}], "energy_above_that_mixture_meV_per_atom": 33}, "notes_on_the_results": {"notes": ["Learned potentials relaxed some other structures of this formula and put them higher, and DFT didn't calculate them, so one may still be lower. The nearest is in space group P-6m2, and is estimated to lie about 40 meV per atom higher.", "The relaxed crystal is itself among the listed phases, one from Alexandria.", "The magnetic order is undecided, since the lowest states are too close to rank with confidence. DFT often gives a metal weak moments that the real one lacks, so this one's may not be real."]}, "run_times": {"relaxation_and_ground_state": ["The learned potential PET-MAD, first guess at the structure, which DFT may not use (4 atoms): 20 s on 4 vCPUs (AMD EPYC).", "r²SCAN single point, 16 runs: from 9 s (4 atoms, 648 k-points, light settings) to 56 s (8 atoms, 324 k-points, spin-polarised, light settings) on 4 vCPUs (AMD EPYC), summing to 5.7 min.", "r²SCAN single point, 7 runs (8 atoms, spin-polarised, light settings): from 16 s (324 k-points) to 29 s (378 k-points) on 16 vCPUs (AMD EPYC), summing to 2.6 min.", "r²SCAN relaxation (4 atoms, 480 k-points, 5 steps): 15 s on 4 vCPUs (AMD EPYC).", "r²SCAN relaxation, 4 runs (4 atoms, 2,520 k-points): from 17 s (5 steps) to 35 s (spin-polarised, 5 steps) on 16 vCPUs (AMD EPYC), summing to 91 s.", "r²SCAN single point with band energies (4 atoms, 2,520 k-points, bands at 452 k-points, spin-polarised): 29 s on 16 vCPUs (AMD EPYC).", "r²SCAN single point with density of states (4 atoms, 2,058 k-points, spin-polarised): 26 s on 16 vCPUs (AMD EPYC).", "r²SCAN+SOC single point with density of states (4 atoms, 2,058 k-points): 51 s on 16 vCPUs (AMD EPYC).", "Together these used 2.0 vCPU-hours."]}}